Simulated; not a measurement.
{"formula": "CeVO3", "space_group": "P2_1/c", "property": "band gap and magnetic moments under pressure", "method": {"name": "r²SCAN+U (U = 1 eV on Ce and 1 eV on V), from cells of slightly less and more volume with the shape and atoms relaxed, at 0 K", "program": "dft", "known_error": "In our tests of r²SCAN on nine mostly stiff crystals without moments, the gap's dE/d ln V was on average 1.0 eV from the measured one and its dE/dP 7 meV per GPa, though a soft crystal's error per GPa can be many times that, and those tests say nothing of a magnet's slopes."}, "notes": ["The remaining notes are on the crystal's structure and ground state.", "In our tests on oxides, the gap in r²SCAN with a U missed measured ones by 0.5 eV on average, and was about as often too wide as too narrow.", "r²SCAN+U can choose the wrong magnetic order, or give one to a crystal that really has none.", "With a U, an order of the d orbitals can distort a crystal far more than it really does."], "caution": "Some of these results are doubtful; see the notes after them.", "values": {"gap_slope_with_pressure_meV_per_GPa": 0.2, "gap_slope_with_log_volume_eV": -0.04, "least_direct_gap_slope_with_log_volume_eV": -0.39, "log_moment_slope_with_log_volume": 0.24, "hydrostatic_bulk_modulus_GPa": 181}, "structure": {"cell": {"a": 7.709, "b": 5.515, "c": 5.655, "beta": 90.19}, "sites": [["Ce", "4e", 0.2501, 0.0102, 0.459], ["V", "2a", 0, 0, 0], ["V", "2b", 0.5, 0, 0], ["O", "4e", 0.0419, 0.2108, 0.7023], ["O", "4e", 0.25, 0.5784, 0.5181], ["O", "4e", 0.4574, 0.2016, 0.7134]], "relaxed_in": "r²SCAN+U (U = 1 eV on Ce and 1 eV on V)", "starting_structure": "a measured one from the Crystallography Open Database"}, "ground_state": {"method": "r²SCAN+U", "program": "dft", "energy_above_hull_meV_per_atom": 0, "band_gap_eV": 0.75, "magnetic_order": "ferrimagnetic", "kind_of_order_is_decided_in_this_method": false}, "notes_on_the_results": {"notes": ["With 2% less and more volume (steps of 0.02 in ln V), and the shape and atoms relaxed, in the same magnetic order, the pressure changes by +3.76 and −3.46 GPa, which is a bulk modulus of 181 GPa. Each 1% of volume changes a by 0.30%, b by 0.28% and c by 0.42%, and the angles too.", "The r²SCAN+U gap changes by +1 meV when squeezed and by 0 meV when stretched, so dE/d ln V is −0.04 eV and dE/dP is 0.2 meV per GPa.", "The least direct gap changes by +9 meV when squeezed and by −7 meV when stretched, so its dE/d ln V is −0.39 eV and its dE/dP is 2.2 meV per GPa.", "The integral of the spin density's size, which is 0.61 μB per atom, changes by −0.49% when squeezed and by +0.48% when stretched, so d ln m/d ln V is 0.24. The net moment doesn't change.", "A slope of under 1 eV in the volume is within the method's error, so even its sign is unsure.", "The remaining notes are on the crystal's structure and ground state.", "The crystal's structure is within 0.1 Å of space group Pnma.", "The crystal's relaxation began in space group Pnma with 20 atoms in the primitive cell, and didn't keep that symmetry.", "One compound that might be among its lowest competing phases, Ce₁₆O₂₇ (from the Materials Project, space group P1, with 86 atoms in its primitive cell), went uncalculated, so the energy above the hull may be too low.", "Learned potentials relaxed some other structures of this formula and put them higher, and DFT didn't calculate them, so one may still be lower.", "The magnetic order is undecided, since the lowest states are too close to rank with confidence.", "The gap depends on the order: in r²SCAN+U and on the same k-points, another state, with opposed spins and no net moment, has a gap that is 0.10 eV wider."]}, "run_times": {"this_property": ["r²SCAN+U relaxation in a fixed cell, 8 runs (20 atoms, 168 k-points, spin-polarised): from 5.6 min (3 steps) to 20 min (11 steps) on 16 vCPUs (AMD EPYC), summing to 94 min.", "r²SCAN+U relaxation in a fixed cell (20 atoms, 168 k-points, spin-polarised, 7 steps): 30 min on 32 vCPUs (AMD EPYC).", "r²SCAN+U relaxation in a fixed cell, with its SCF unconverged (20 atoms, 168 k-points, spin-polarised): 5.2 min on 16 vCPUs (AMD EPYC).", "r²SCAN+U single point with band energies, 3 runs (20 atoms, 168 k-points, spin-polarised): from 2.1 min (bands at 64 k-points) to 3.2 min (bands at 84 k-points) on 16 vCPUs (AMD EPYC), summing to 7.6 min.", "Together these used 44 vCPU-hours."]}}